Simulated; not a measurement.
{"series": "β-Hydride elimination from nPr in MMe3(nPr), in the gas", "what_changes": "the central atom, M", "about": "These values are gathered from the members' own records, and the series may have further members that aren't given here. A pair of members is compared in the methods that have both. The methods disagree on it if two put it in opposite orders, each by more than any stated margin, and it's otherwise too close to tell if one is within that margin. Signs are counted likewise. A percentage is null where the mean size is within the margin. Agreement between methods doesn't show that they're right.", "quantities": [{"quantity": "the reaction's enthalpy at 298 K, in kJ/mol", "methods_and_checks": ["Single points, in Gaussian bases, on PBE0-D3(BJ) structures, with shared vibrational and spin–orbit terms. CCSD(T) is in a triple-zeta basis, with MP2's correction to quadruple zeta. A member may never have been made. The check that follows covers only the members that are marked as within it. On 16 measured enthalpies of reductive elimination (of H2, CH4, SiH4 or a halogen, mostly from groups 13 and 14), ωB97M-V is off by a mean of 11 kJ/mol (3.7%), and passes the marks that were set beforehand."], "members": [{"member": "SiMe3(nPr)", "ωB97M-V": 118.4, "PBE0-D3(BJ)": 128.2, "r²SCAN-D4": 119.2, "ωB97M(2)": 118.3, "CCSD(T)": 114.5}, {"member": "GeMe3(nPr)", "ωB97M-V": 105.1, "PBE0-D3(BJ)": 115.0, "r²SCAN-D4": 105.7, "ωB97M(2)": 107.4, "CCSD(T)": 105.2}, {"member": "SnMe3(nPr)", "ωB97M-V": 96.4, "PBE0-D3(BJ)": 106.0, "r²SCAN-D4": 96.8, "ωB97M(2)": 98.6, "CCSD(T)": 97.4}], "agreement": {"margin": 4.0, "all methods": {"on_each_member's_sign": {"agree": 3, "disagree": 0}, "on_each_pair's_order": {"agree": 3, "disagree": 0}}, "PBE0-D3(BJ) against ωB97M-V": {"on_each_member's_sign": {"agree": 3, "disagree": 0}, "on_each_pair's_order": {"agree": 3, "disagree": 0}, "mean_difference": 9.77, "mean_absolute_difference_as_percent_of_the_mean_size": 9.2, "mean_absolute_difference_in_changes_between_members_as_percent_of_their_mean_size": 1.4}, "r²SCAN-D4 against ωB97M-V": {"on_each_member's_sign": {"agree": 3, "disagree": 0}, "on_each_pair's_order": {"agree": 3, "disagree": 0}, "mean_difference": 0.6, "mean_absolute_difference_as_percent_of_the_mean_size": 0.6, "mean_absolute_difference_in_changes_between_members_as_percent_of_their_mean_size": 1.8}, "ωB97M(2) against ωB97M-V": {"on_each_member's_sign": {"agree": 3, "disagree": 0}, "on_each_pair's_order": {"agree": 3, "disagree": 0}, "mean_difference": 1.47, "mean_absolute_difference_as_percent_of_the_mean_size": 1.4, "mean_absolute_difference_in_changes_between_members_as_percent_of_their_mean_size": 10.9}, "CCSD(T) against ωB97M-V": {"on_each_member's_sign": {"agree": 3, "disagree": 0}, "on_each_pair's_order": {"agree": 3, "disagree": 0}, "mean_difference": -0.933, "mean_absolute_difference_as_percent_of_the_mean_size": 1.6, "mean_absolute_difference_in_changes_between_members_as_percent_of_their_mean_size": 22.3}}}, {"quantity": "the saddle point's enthalpy over the separate reactants at 298 K, in kJ/mol", "methods_and_checks": ["Single points, in Gaussian bases, on PBE0-D3(BJ) structures, with shared vibrational and spin–orbit terms. CCSD(T) is in a triple-zeta basis, with MP2's correction to quadruple zeta. A member may never have been made. The check that follows covers only the members that are marked as within it. A check on 9 measured activation energies (of β-hydride elimination from alkyls of B, Al and Ga, and of the decay of SiH4, Si2H6 and GeH4) missed its marks, as only 5 gave a saddle in PBE0. With ωB97M-V added for such saddles, 9 of the same cases give one, and ωB97M-V is off by a mean of 10 kJ/mol (6.3%), and most on Si2H6, whose saddle lies under its products. Its changes between like molecules are 83% off, and too few are clear for a verdict."], "members": [{"member": "SiMe3(nPr)", "ωB97M-V": 357.4, "PBE0-D3(BJ)": 350.0, "r²SCAN-D4": 340.0, "ωB97M(2)": 363.4, "CCSD(T)": 361.3}, {"member": "GeMe3(nPr)", "ωB97M-V": 375.2, "PBE0-D3(BJ)": 365.1, "r²SCAN-D4": 353.4, "ωB97M(2)": 381.6, "CCSD(T)": 380.2}, {"member": "SnMe3(nPr)", "ωB97M-V": 312.2, "PBE0-D3(BJ)": 303.4, "r²SCAN-D4": 287.3, "ωB97M(2)": 316.8, "CCSD(T)": 315.2}], "agreement": {"margin": 4.0, "all methods": {"on_each_member's_sign": {"agree": 3, "disagree": 0}, "on_each_pair's_order": {"agree": 3, "disagree": 0}}, "PBE0-D3(BJ) against ωB97M-V": {"on_each_member's_sign": {"agree": 3, "disagree": 0}, "on_each_pair's_order": {"agree": 3, "disagree": 0}, "mean_difference": -8.77, "mean_absolute_difference_as_percent_of_the_mean_size": 2.5, "mean_absolute_difference_in_changes_between_members_as_percent_of_their_mean_size": 4.3}, "r²SCAN-D4 against ωB97M-V": {"on_each_member's_sign": {"agree": 3, "disagree": 0}, "on_each_pair's_order": {"agree": 3, "disagree": 0}, "mean_difference": -21.4, "mean_absolute_difference_as_percent_of_the_mean_size": 6.1, "mean_absolute_difference_in_changes_between_members_as_percent_of_their_mean_size": 11.9}, "ωB97M(2) against ωB97M-V": {"on_each_member's_sign": {"agree": 3, "disagree": 0}, "on_each_pair's_order": {"agree": 3, "disagree": 0}, "mean_difference": 5.67, "mean_absolute_difference_as_percent_of_the_mean_size": 1.6, "mean_absolute_difference_in_changes_between_members_as_percent_of_their_mean_size": 2.9}, "CCSD(T) against ωB97M-V": {"on_each_member's_sign": {"agree": 3, "disagree": 0}, "on_each_pair's_order": {"agree": 3, "disagree": 0}, "mean_difference": 3.97, "mean_absolute_difference_as_percent_of_the_mean_size": 1.1, "mean_absolute_difference_in_changes_between_members_as_percent_of_their_mean_size": 3.2}}}]}